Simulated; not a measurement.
{"formula": "Sr2GaTaO6", "space_group": "I4/m", "property": "refractive index and optical absorption", "method": {"name": "r²SCAN by independent particles, moved to HSE06's gap, without excitons, local fields, phonons or spin–orbit coupling", "program": "dft", "known_error": "In our tests on 54 crystals with direct gaps over 1.2 eV, it missed the refractive index measured below the gap by 3% on average, while Abbe numbers were about a quarter too high, and absorption near the edge was often only half the measured."}, "notes": ["The onsets share the error of HSE06's gap. In our tests on 35 oxides of early transition metals to which it gave over 4 eV, HSE06's gap was always wider than the measured one, mostly an edge of absorption, by 1.0 eV on average.", "The remaining notes are on the crystal's structure and ground state.", "In a wide-gap oxide of Ti, V, Nb, Ta, Mo or W, the gap in r²SCAN is typically 0 to 15% below the measured edge of absorption, by our tests.", "With spin–orbit coupling a gap in r²SCAN is usually too narrow, so it needn't be nearer the real one than the gap without."], "caution": "Some of these results are doubtful; see the notes after them.", "values": {"refractive_index_at_long_wavelengths": 1.99, "electronic_permittivity": 3.96, "refractive_index_at_589_nm": 2.03, "refractive_index_at_589_nm_by_polarisation": {"across c": 2.02, "along c": 2.03}, "birefringence_at_long_wavelengths": 0.007, "birefringence_at_589_nm": 0.007, "abbe_number": 41, "onset_of_direct_absorption_at_1_per_μm_eV": 5.89, "onset_above_band_gap_eV": 0.19, "onset_of_direct_absorption_at_10_per_μm_eV": 6.25, "direct_absorption_at_589_nm_per_μm": 0, "efficiency_of_an_ideal_solar_cell_0.5_μm_thick_by_direct_absorption_percent": 0.0}, "structure": {"cell": {"a": 5.561, "c": 7.927}, "sites": [["Sr", "4d", 0, 0.5, 0.25], ["Ga", "2a", 0, 0, 0], ["Ta", "2b", 0, 0, 0.5], ["O", "4e", 0, 0, 0.2502], ["O", "8h", 0.2222, 0.2777, 0]], "relaxed_in": "r²SCAN", "starting_structure": "a measured one from the Crystallography Open Database"}, "ground_state": {"method": "r²SCAN", "program": "dft", "energy_above_hull_meV_per_atom": 0, "magnetic_order": "none"}, "notes_on_the_results": {"notes": ["Every transition is moved up by 1.09 eV, which makes the least direct gap 5.69 eV, as in HSE06. That is also its band gap.", "The transition across r²SCAN's least direct gap, at Γ, is forbidden or nearly so: its Kane energy 2|p|²/m is under 0.01 eV. The first transition at that point whose mean Kane energy is 1 eV or more lies 0.51 eV higher.", "The polarisations' onsets lie close together: their spread, from where one reaches 1 per μm to where all do, is 0.06 eV.", "Up to 13 eV, the mean ε₂, smoothed, has peaks of 6.4 at 6.9 eV, 4.4 at 9.9 eV and 4.6 at 11.8 eV.", "Spin–orbit coupling, which is left out, narrows the least direct gap by 0.10 eV, and may move the onsets by as much."]}, "run_times": {"this_property": ["HSE06 single point with band energies (10 atoms, 4×4×4 k-mesh, bands at 3 k-points): 15 s on 16 vCPUs (AMD EPYC).", "r²SCAN single point with independent-particle optics, 2 runs (10 atoms, 5×5×5 k-mesh): 12 s (1 k-point for the optics, 34 empty bands) and 86 s (44 empty bands) on 4 vCPUs.", "Together these used 11 vCPU-minutes."]}}